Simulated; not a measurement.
{"material": "amorphous Al₇₆B₂₄ oxide", "family": "silicate glasses and oxynitrides", "design": {"base": "Al", "second": "B", "second_percent": 24, "third": null, "third_percent": 0, "fourth": null, "fourth_percent": 0, "nitrogen": 0}, "nominal_atomic_percent": {"Al": 30.4, "B": 9.6, "O": 60.0}, "method": "One cell of this glass, which learned potentials quenched from the melt and DFT then relaxed. One cell's values scatter about the glass's. Springs kept the hot anions from pairing. So fast a quench leaves more disorder than a real glass has, and the composition may really crystallise or unmix. VASP then calculated the cells in r²SCAN+rVV10 at one k-point, without spin. A cell counts as relaxed if no force is over 0.15 eV/Å. A learned potential proposes how the ions follow a strain or a field, and directions in which it slides are pinned. That can leave one cell's modulus a fifth too high. The moduli are Voigt's averages, an upper bound. Neighbours are counted within 1.32 times the cation's usual distance to its three nearest anions, and their means are over the cations. The mean bond length averages each kind of bond's median. The formation energy is from the elements' crystals and molecules, whose runs had their own cutoff and k-meshes, with no correction. The electrons' responses are plain r²SCAN's. The spectrum is of independent electrons on a finer mesh, with the empty bands raised by HSE06's shift. Tauc's line is fitted where α is 30,000 to 200,000 per cm, and no gap is given where it ends well below the cells' lowest transitions. The index is at 633 nm, from ε∞ in a finite field, with that spectrum's dispersion.", "check_against_measurements": {"summary": "Against measurements on dense films and bulk glasses of oxides and oxynitrides, this method's mean error, and its root-mean-square error in a change, were: density 1% low and 5% (45 cases); Young's modulus 18% low and 21% (29 cases); index 1% high and 3% (34 cases); dielectric constant κ 3% low and 37% (76 cases); Tauc gap 13% low and 23% (31 cases, and 1 with no value). Over amorphous materials of all sorts, they were 1% high and 2% for 50 bond lengths, and 1% high and 13% for 53 coordination numbers. No formation energy or thermal conductivity was compared.", "properties": {"density": {"bar": "met", "least_change_taken_as_resolved": "12%"}, "Young's modulus": {"bar": "missed, with an error in a change of 21% (23% among films), against a bar of 11% and 64% for predicting no change", "least_change_taken_as_resolved": "26%"}, "refractive index": {"bar": "missed, with an error in a change of 4.1% among films, against a bar of 3.5% and 19% for predicting no change", "least_change_taken_as_resolved": "7%"}, "dielectric constant κ": {"bar": "missed, with an error in a change of 37% (45% among films), against a bar of 15% and 90% for predicting no change", "least_change_taken_as_resolved": "57%"}, "Tauc gap": {"bar": "missed, with an error in a change of 23%, against a bar of 9% and 39% for predicting no change", "least_change_taken_as_resolved": "26%"}, "mean bond length": {"bar": "missed, with an error in a change of 2.7% among films, against a bar of 2% and 22% for predicting no change", "least_change_taken_as_resolved": "4%"}, "mean coordination number": {"bar": "missed, with an error in a change of 13% (15% among films), against a bar of 10% and 69% for predicting no change", "least_change_taken_as_resolved": "17%"}}}, "atoms_in_the_cell": {"Al": 31, "B": 9, "O": 60}, "density_g_per_cm3": 2.995, "youngs_modulus_gpa": 156.836, "mean_coordination": 4.45, "mean_bond_length_angstrom": 1.762, "formation_energy_ev_per_atom": -3.046, "static_dielectric_constant": 7.053, "refractive_index": 1.646, "tauc_gap_ev": 5.978, "bulk_modulus_gpa": 119.827, "shear_modulus_gpa": 61.175, "electronic_dielectric_constant": 2.672, "hse06_gap_between_levels_at_gamma_ev": 5.882, "failures": [], "structure_from_the_learned_potential": {"cubic_cell_side_angstrom": 10.195, "positions_angstrom": {"Al": [[7.008, 2.008, 3.81], [9.626, 3.701, 6.15], [0.061, 6.706, 4.724], [4.735, 9.462, 6.539], [5.394, 6.681, 3.029], [5.445, 8.193, 0.42], [7.662, 0.353, 9.634], [4.024, 2.102, 2.896], [6.667, 5.478, 0.844], [0.272, 2.189, 8.297], [2.402, 0.299, 7.833], [6.78, 3.859, 6.355], [7.84, 5.717, 4.213], [3.985, 7.273, 7.927], [8.512, 8.011, 0.837], [5.293, 9.416, 3.36], [5.817, 1.167, 1.194], [0.759, 5.662, 1.808], [7.871, 8.817, 4.185], [9.713, 3.657, 3.429], [8.732, 0.498, 2.459], [5.232, 1.805, 8.347], [2.068, 2.653, 5.553], [0.306, 2.512, 0.729], [1.853, 5.045, 6.788], [6.415, 6.673, 6.759], [7.815, 3.514, 9.091], [3.63, 5.691, 0.276], [3.259, 2.86, 9.833], [7.628, 1.073, 6.804], [1.209, 6.68, 9.089]], "B": [[1.454, 0.923, 2.472], [5.187, 4.559, 8.508], [7.869, 8.899, 7.108], [3.119, 0.568, 5.048], [0.602, 9.374, 4.042], [3.706, 4.839, 4.483], [0.135, 9.422, 9.171], [9.324, 5.618, 10.011], [2.965, 4.479, 2.381]], "O": [[9.92, 5.667, 3.309], [6.23, 4.412, 9.549], [8.631, 2.212, 3.158], [3.846, 4.454, 9.092], [0.984, 8.162, 4.501], [7.729, 7.611, 7.418], [9.286, 2.509, 9.6], [8.341, 8.858, 2.295], [5.28, 5.838, 7.857], [6.995, 7.235, 0.331], [2.406, 6.37, 7.777], [0.245, 0.981, 1.736], [7.638, 1.082, 1.069], [2.167, 0.764, 6.08], [6.908, 0.223, 3.609], [6.996, 5.743, 2.689], [0.378, 5.521, 6.008], [1.219, 3.35, 7.129], [8.574, 7.23, 4.765], [5.128, 7.82, 6.634], [4.907, 8.178, 2.098], [0.636, 3.074, 4.674], [4.859, 2.063, 10.177], [9.319, 1.957, 6.864], [6.616, 5.431, 5.552], [2.382, 1.824, 2.131], [0.797, 8.315, 8.897], [4.584, 0.479, 2.32], [5.416, 3.479, 7.508], [4.345, 5.972, 4.328], [4.186, 7.335, 9.683], [6.047, 9.797, 10.138], [3.396, 1.671, 8.293], [4.974, 5.746, 1.422], [0.733, 0.384, 8.569], [8.551, 4.175, 4.749], [8.095, 9.918, 8.014], [6.195, 8.02, 4.113], [2.217, 5.501, 2.791], [6.903, 2.28, 5.557], [5.666, 0.585, 7.106], [1.627, 0.008, 3.491], [8.186, 4.13, 7.416], [10.106, 5.497, 8.934], [4.055, 9.757, 4.898], [5.793, 2.536, 2.647], [9.648, 6.635, 0.767], [7.723, 9.542, 5.892], [9.537, 9.882, 4.031], [8.313, 4.804, 0.182], [3.013, 4.345, 5.607], [1.912, 6.189, 0.407], [3.403, 1.822, 4.573], [1.514, 2.608, 9.676], [3.379, 9.088, 7.672], [3.712, 3.887, 3.396], [9.229, 9.414, 10.044], [3.111, 4.008, 1.126], [7.075, 1.859, 8.655], [0.221, 3.89, 1.763]]}}, "structure_relaxed_by_dft": {"cubic_cell_side_angstrom": 10.164, "positions_angstrom": {"Al": [[7.005, 2.015, 3.792], [9.611, 3.685, 6.147], [0.089, 6.684, 4.747], [4.655, 9.46, 6.434], [5.372, 6.667, 3.023], [5.422, 8.171, 0.418], [7.645, 0.361, 9.607], [4.046, 2.122, 2.919], [6.638, 5.453, 0.847], [0.264, 2.168, 8.282], [2.366, 0.301, 7.744], [6.774, 3.857, 6.32], [7.836, 5.704, 4.197], [3.971, 7.283, 7.885], [8.487, 7.986, 0.844], [5.247, 9.391, 3.359], [5.797, 1.166, 1.17], [0.767, 5.647, 1.81], [7.85, 8.791, 4.173], [9.707, 3.651, 3.435], [8.713, 0.495, 2.462], [5.196, 1.794, 8.27], [2.081, 2.607, 5.564], [0.303, 2.481, 0.747], [1.87, 5.005, 6.794], [6.389, 6.668, 6.723], [7.779, 3.49, 9.067], [3.611, 5.685, 0.258], [3.242, 2.854, 9.786], [7.596, 1.061, 6.777], [1.183, 6.656, 9.041]], "B": [[1.498, 0.963, 2.521], [5.162, 4.553, 8.458], [7.875, 8.86, 7.085], [2.887, 0.467, 4.812], [0.623, 9.365, 4.147], [3.713, 4.832, 4.495], [0.097, 9.383, 9.107], [9.291, 5.564, 10.007], [2.982, 4.485, 2.374]], "O": [[9.914, 5.654, 3.322], [6.2, 4.404, 9.512], [8.632, 2.208, 3.144], [3.813, 4.443, 9.042], [1.021, 8.158, 4.578], [7.728, 7.568, 7.388], [9.244, 2.466, 9.591], [8.344, 8.828, 2.312], [5.252, 5.838, 7.816], [6.972, 7.211, 0.337], [2.4, 6.358, 7.752], [0.296, 0.939, 1.789], [7.621, 1.084, 1.076], [2.061, 0.719, 6.011], [6.898, 0.231, 3.601], [6.974, 5.725, 2.684], [0.39, 5.495, 6.019], [1.214, 3.329, 7.13], [8.576, 7.219, 4.745], [5.133, 7.843, 6.617], [4.873, 8.162, 2.09], [0.655, 3.06, 4.674], [4.825, 2.037, 10.108], [9.286, 1.945, 6.85], [6.604, 5.426, 5.522], [2.41, 1.837, 2.136], [0.676, 8.247, 8.766], [4.577, 0.499, 2.311], [5.402, 3.473, 7.459], [4.322, 5.983, 4.335], [4.169, 7.33, 9.644], [6.036, 9.769, 10.118], [3.364, 1.68, 8.197], [4.948, 5.743, 1.414], [0.727, 0.373, 8.543], [8.538, 4.163, 4.747], [8.081, 9.882, 8.001], [6.185, 8.002, 4.095], [2.23, 5.511, 2.782], [6.896, 2.276, 5.534], [5.641, 0.569, 7.04], [1.714, 0.099, 3.651], [8.163, 4.123, 7.403], [10.081, 5.429, 8.935], [3.955, 9.667, 4.796], [5.798, 2.547, 2.628], [9.608, 6.599, 0.787], [7.745, 9.513, 5.869], [9.551, 9.875, 4.038], [8.275, 4.753, 0.211], [3.02, 4.317, 5.61], [1.898, 6.2, 0.4], [3.364, 1.783, 4.547], [1.506, 2.571, 9.666], [3.332, 9.054, 7.611], [3.733, 3.896, 3.395], [9.205, 9.398, 10.041], [3.108, 4.005, 1.116], [7.038, 1.846, 8.616], [0.239, 3.871, 1.768]]}}, "run_times": ["melt and quench on the learned potential PET-MAD-S 1.6 (with VASP's single points, to correct its pressure), 4 runs (100 atoms): 2,738 to 7,703 s each on 4 vCPUs (AMD EPYC, Intel Xeon).", "r²SCAN+rVV10 relaxation in VASP, 6 runs (100 atoms): 159 to 470 s each on 16 vCPUs (AMD EPYC, Intel Xeon).", "r²SCAN response to a field in VASP, 4 runs (100 atoms): 382 to 1,039 s each on 16 vCPUs (AMD EPYC, Intel Xeon).", "r²SCAN+rVV10 force constants in VASP, 4 runs (100 atoms): 340 to 530 s each on 16 vCPUs (AMD EPYC, Intel Xeon).", "r²SCAN+rVV10 elastic constants in VASP, 6 runs (100 atoms): 475 to 776 s each on 16 vCPUs (AMD EPYC, Intel Xeon).", "HSE06 levels in VASP, 4 runs (100 atoms): 84 to 142 s each on 16 vCPUs (AMD EPYC, Intel Xeon).", "r²SCAN optical spectrum in VASP, 4 runs (100 atoms): 263 to 545 s each on 16 vCPUs (AMD EPYC, Intel Xeon).", "melt and quench on the learned potential PET-MAD-S 1.6, 2 runs (100 atoms): 7,565 to 7,659 s each on 4 vCPUs (AMD EPYC)."]}